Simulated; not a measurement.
{"layers_of": "Cp", "formula": "C5H5", "series": "Only the coverage changes.", "abbreviations": {"Cp": "cyclopentadienyl, C5H5"}, "face": "θ-CuAl₂(001)", "about": "Part of a network of reactions for the thermal atomic layer deposition of CuAl2 on itself. The slab was cut from the crystal at rev-vdW-DF2's lattice (a = 6.044, c = 4.870 Å), and is 7.1 Å thick, with its lowest 55% of atoms held and Al outermost. In rev-vdW-DF2 it had the lowest surface energy of 29 endings of 9 low-index faces that aren't polar, each in its smallest cell, at chemical potentials midway between those of the film's equilibria with its two neighbouring solids. In rev-vdW-DF2's tests of this slab with Cl, CO and an adatom, a finer k-mesh than the energies' moved an energy of adsorption by up to 0.07 eV (5.8%), a wider cell (where the site was the same) by 0.02 eV (1.8%), and more held layers by 0.10 eV (8.0%), where the percentages are of those energies' mean size. The film is taken to be this form of the crystal, though it may grow in another, or be amorphous.", "method": "Plane-wave PAW DFT in our DFT code. rev-vdW-DF2 made the structures and vibrations, from starts that learned potentials proposed, and r²SCAN+rVV10, optB88-vdW and RPBE are single points on those structures. optB88-vdW is close kin to rev-vdW-DF2, so their agreement shows little. RPBE has no dispersion, so it binds large fragments too weakly, to the slab and to each other. A star marks what is adsorbed. Energies are electronic, with no zero-point energy unless they say so. PET-MAD ran with D3 dispersion. The slab is Al64Cu24, with its lowest 48 atoms held, in a cell of 1.46 nm² by 25 Å, with a dipole correction. Its k-mesh is 3×3 for structures and 3×3 for energies, which are extrapolated from a Gaussian smearing of 0.2 eV. Each energy had a search for lower electronic states. rev-vdW-DF2's also tested for a magnet, and the other methods have spin only where it found one. Each layer is the lowest that was found with every copy whole and touching the slab, and with no atom of the slab over about 1.8 Å from its site. It has to repeat with the cell, so an order that doesn't fit is missed. Copies may not come within bonding distance, of about 1.25 single bonds, except by metal, Si or B atoms, or as bare P. Nothing here tests a layer against breaking up, or against a compound of the film. The cell holds only a few copies, and some counts can't pack evenly in it. So where the binding jumps, and by how much, depends on the cell as well as on the ligand. ", "known_errors": ["Against 9 binding energies of H, O and small molecules on Ru, Rh and Ir, derived from measurements, the mean absolute error was 0.33 eV (29% of the mean size) in rev-vdW-DF2, 0.49 (43%) in r²SCAN+rVV10, 0.33 (29%) in optB88-vdW and 0.29 (25%) in RPBE. In rev-vdW-DF2, all of them were too strong. RPBE's error is mostly that of NH₃ and two alkanes, which it binds too weakly or not at all. In rev-vdW-DF2, 7 differences between them of over 0.2 eV (0.61 on average) were 25% off, and 100% had the right sign. So rev-vdW-DF2 missed our pass mark (0.2 eV and 25%, with differences under 50% off and 85% right in sign). Trends between faces are barely tested. No measured case had a halogen, a precursor or a large ligand, or was on Mo or a compound.", "Against the 7 densest layers seen in vacuum on Ru and Rh, the mean absolute error was 0.10 of a layer (17% of the mean size) in rev-vdW-DF2, 0.14 (23%) in r²SCAN+rVV10, 0.10 (17%) in optB88-vdW and 0.08 (14%) in RPBE. Ours end where one more molecule binds by under 30 kT, partly at assumed temperatures, and Cl's and Br's were 56% and 31% too dense in rev-vdW-DF2, though slow sticking may limit the measured ones. Against 2 measured falls of binding with coverage on Ru, the mean absolute error was 0.18 eV (41% of the mean size) in rev-vdW-DF2, 0.15 (34%) in r²SCAN+rVV10, 0.18 (40%) in optB88-vdW and 0.07 (16%) in RPBE. So rev-vdW-DF2 met our pass mark (20% in the layers, and 0.2 eV and 50% in the falls). No measured case was of a large ligand, or on Mo or a compound.", "For 42 random fragments and faces, a search twice as long from another seed differed by 0.010 eV a copy on average over 216 counts (4% of their mean change with coverage), and 0.24 at worst, where no atom of the slab had moved by over 0.8 Å. Where one had, it was 0.037 eV a copy on average over 69 counts (11% of their mean change with coverage), and 0.23 at worst.", "In 54 random cases with no spin in the narrower cells, VASP's r²SCAN+rVV10 gave the changes in a copy's mean energy with coverage within 0.011 eV of this program's on average (2.4% of their mean size), and 0.05 eV at worst."], "search": "At each count the learned potential PET-MAD began 64 to 96 relaxations, of ordered and random arrangements and of changes to the lowest. Another learned potential also ranked the lowest, with short anneals. DFT relaxed up to 5 of each count, and a lower one may exist.", "reaction": "5 CH4(g) → (Cp)* + 7.5 H2(g)", "how_to_read": "A further copy's energy is the mean for those added since the row before. Structures have z from the clean slab's highest atom, and leave out H. Distances between copies leave out H.", "clean_face_in_rev-vdW-DF2": {"sides_Å": [[12.09, 0.0], [0.0, 12.09]], "repeats_of_its_smallest_cell": 4, "work_function_eV": 4.06, "highest_atoms_Å": "Al 0.95 2.08 -2.29; Al 0.95 8.12 -2.29; Al 6.99 2.08 -2.29; Al 6.99 8.12 -2.29; Al 2.08 5.10 -2.29; Al 2.08 11.14 -2.29; Al 8.12 5.10 -2.29; Al 8.12 11.14 -2.29; Al 3.97 0.94 -2.29; Al 3.97 6.99 -2.29; Al 10.01 0.95 -2.29; Al 10.01 6.99 -2.29; Al 5.10 3.97 -2.29; Al 5.10 10.01 -2.29; Al 11.14 3.97 -2.29; Al 11.14 10.01 -2.29; Cu 3.02 3.02 -0.98; Cu 3.02 9.07 -0.98; Cu 9.07 3.02 -0.98; Cu 9.07 9.07 -0.98; Cu 0.00 0.00 -0.98; Cu 0.00 6.04 -0.98; Cu 6.05 0.00 -0.98; Cu 6.04 6.05 -0.98; Al 3.95 5.12 0.00; Al 3.95 11.16 0.00; Al 9.99 5.12 0.00; Al 9.99 11.16 0.00; Al 5.12 2.09 0.00; Al 5.12 8.14 0.00; Al 11.16 2.09 0.00; Al 11.16 8.14 0.00; Al 0.93 3.95 0.00; Al 0.92 9.99 0.00; Al 6.97 3.95 0.00; Al 6.97 9.99 0.00; Al 2.10 0.93 0.00; Al 2.10 6.97 0.00; Al 8.14 0.93 0.00; Al 8.14 6.97 0.00"}, "layers": [{"copies": 1, "per_nm²": 0.7, "each_further_copy_eV": {"rev-vdW-DF2": 4.99, "r²SCAN+rVV10": 5.75, "optB88-vdW": 4.93, "RPBE": 6.26, "range": "1.33 eV, 24% of their mean size (0.82 eV without RPBE)", "signs": "agree"}, "in_rev-vdW-DF2": {"copies_by_their_bonds": {"C to 1 Al": 1}, "bonds_to_the_slab_Å": {"C–Al": "2.26"}, "mean_bader_charge_e": -0.69, "work_function_eV": 3.9, "largest_move_of_a_slab_atom_Å": 0.52, "structure_Å": "C 8.78 12.82 2.71; C 9.80 11.81 2.71; C 9.17 10.56 2.60; C 7.74 10.77 2.48; C 7.54 12.19 2.60"}}, {"copies": 2, "per_nm²": 1.4, "each_further_copy_eV": {"rev-vdW-DF2": 5.05, "r²SCAN+rVV10": 5.72, "optB88-vdW": 4.93, "RPBE": 6.4, "range": "1.47 eV, 27% of their mean size (0.79 eV without RPBE)", "signs": "agree"}, "mean_of_all_copies_eV": {"rev-vdW-DF2": 5.02, "r²SCAN+rVV10": 5.73, "optB88-vdW": 4.93, "RPBE": 6.33}, "in_rev-vdW-DF2": {"copies_by_their_bonds": {"C to 1 Al": 1, "C to 1 Al (×3)": 1}, "bonds_to_the_slab_Å": {"C–Al": "2.03 to 2.27"}, "to_the_nearest_other_copy_Å": "5.87", "mean_bader_charge_e": -1.25, "work_function_eV": 3.95, "largest_move_of_a_slab_atom_Å": 0.54, "structure_Å": "C 5.94 1.49 2.62; C 5.31 2.74 2.69; C 6.32 3.76 2.69; C 7.57 3.13 2.61; C 7.36 1.70 2.50; C -0.18 8.39 1.90; C 0.46 9.80 2.02; C 1.63 9.61 2.90; C 1.97 8.29 2.96; C 1.04 7.48 2.14"}}, {"copies": 3, "per_nm²": 2.1, "each_further_copy_eV": {"rev-vdW-DF2": 5.0, "r²SCAN+rVV10": 5.71, "optB88-vdW": 4.84, "RPBE": 6.62, "range": "1.78 eV, 32% of their mean size (0.87 eV without RPBE)", "signs": "agree"}, "mean_of_all_copies_eV": {"rev-vdW-DF2": 5.02, "r²SCAN+rVV10": 5.73, "optB88-vdW": 4.9, "RPBE": 6.42}, "in_rev-vdW-DF2": {"copies_by_their_bonds": {"C to 1 Al (×3)": 2, "C to 1 Al": 1}, "bonds_to_the_slab_Å": {"C–Al": "2.03 to 2.31"}, "to_the_nearest_other_copy_Å": "3.74 to 3.78", "mean_bader_charge_e": -1.46, "work_function_eV": 4.05, "largest_move_of_a_slab_atom_Å": 0.53, "structure_Å": "C 5.79 2.36 1.92; C 6.43 3.77 2.01; C 7.56 3.59 2.95; C 7.90 2.28 3.04; C 7.02 1.46 2.18; C 1.74 3.04 2.58; C 0.62 3.89 2.61; C -0.55 3.06 2.70; C -0.14 1.72 2.66; C 1.30 1.68 2.53; C 5.84 8.40 1.91; C 6.44 9.82 2.00; C 7.62 9.66 2.88; C 7.98 8.35 2.96; C 7.08 7.51 2.16"}}, {"copies": 4, "per_nm²": 2.7, "each_further_copy_eV": {"rev-vdW-DF2": 4.96, "r²SCAN+rVV10": 5.58, "optB88-vdW": 4.74, "RPBE": 6.68, "range": "1.94 eV, 35% of their mean size (0.84 eV without RPBE)", "signs": "agree"}, "mean_of_all_copies_eV": {"rev-vdW-DF2": 5.0, "r²SCAN+rVV10": 5.69, "optB88-vdW": 4.86, "RPBE": 6.49}, "in_rev-vdW-DF2": {"copies_by_their_bonds": {"C to 1 Al (×3)": 4}, "bonds_to_the_slab_Å": {"C–Al": "2.03 to 2.08"}, "to_the_nearest_other_copy_Å": "3.81", "mean_bader_charge_e": -1.82, "work_function_eV": 4.23, "largest_move_of_a_slab_atom_Å": 0.58, "structure_Å": "C 5.78 8.35 1.94; C 6.40 9.76 1.97; C 7.58 9.63 2.85; C 7.94 8.32 2.96; C 7.02 7.47 2.18; C -0.27 8.34 1.95; C 0.33 9.76 1.96; C 1.52 9.65 2.84; C 1.89 8.35 2.96; C 0.99 7.48 2.18; C -0.27 2.31 1.94; C 0.35 3.72 1.97; C 1.54 3.58 2.85; C 1.89 2.27 2.96; C 0.98 1.42 2.18; C 5.77 2.30 1.95; C 6.38 3.72 1.96; C 7.57 3.61 2.84; C 7.93 2.30 2.96; C 7.03 1.43 2.18"}}, {"copies": 5, "per_nm²": 3.4, "each_further_copy_eV": {"rev-vdW-DF2": 6.44, "r²SCAN+rVV10": 7.47, "optB88-vdW": 6.34, "RPBE": 7.91, "range": "1.57 eV, 22% of their mean size (1.13 eV without RPBE)", "signs": "agree"}, "mean_of_all_copies_eV": {"rev-vdW-DF2": 5.29, "r²SCAN+rVV10": 6.05, "optB88-vdW": 5.16, "RPBE": 6.77}, "in_rev-vdW-DF2": {"copies_by_their_bonds": {"C to 1 Al (×3)": 2, "C to 1 Al": 2, "C to 1 Al (×2)": 1}, "bonds_to_the_slab_Å": {"C–Al": "2.02 to 2.35"}, "to_the_nearest_other_copy_Å": "3.03 to 3.61", "mean_bader_charge_e": -1.16, "work_function_eV": 4.2, "largest_move_of_a_slab_atom_Å": 0.78, "structure_Å": "C 9.16 11.54 1.75; C 8.62 12.96 2.00; C 7.57 12.78 3.02; C 7.20 11.47 3.09; C 7.96 10.64 2.13; C 9.02 6.75 2.85; C 9.66 5.49 2.97; C 8.69 4.49 2.77; C 7.46 5.11 2.42; C 7.68 6.55 2.47; C 1.26 2.97 2.60; C 2.30 3.85 2.91; C 3.52 3.11 2.97; C 3.23 1.77 2.73; C 1.82 1.64 2.42; C -0.23 8.61 1.77; C 0.49 9.96 2.06; C 1.39 9.63 3.18; C 1.58 8.29 3.27; C 0.85 7.58 2.19; C 4.94 8.97 3.21; C 5.35 8.39 4.39; C 5.07 6.98 4.32; C 4.51 6.70 3.10; C 4.43 7.93 2.32"}}, {"copies": 6, "per_nm²": 4.1, "each_further_copy_eV": {"rev-vdW-DF2": 6.25, "r²SCAN+rVV10": 6.92, "optB88-vdW": 6.08, "RPBE": 8.38, "range": "2.30 eV, 33% of their mean size (0.84 eV without RPBE)", "signs": "agree"}, "mean_of_all_copies_eV": {"rev-vdW-DF2": 5.45, "r²SCAN+rVV10": 6.19, "optB88-vdW": 5.31, "RPBE": 7.04}, "in_rev-vdW-DF2": {"copies_by_their_bonds": {"C to 1 Al (×3)": 3, "C to 1 Al (×2)": 2, "C to 1 Al": 1}, "bonds_to_the_slab_Å": {"C–Al": "2.00 to 2.33"}, "to_the_nearest_other_copy_Å": "2.98 to 3.33", "mean_bader_charge_e": -1.3, "work_function_eV": 4.09, "largest_move_of_a_slab_atom_Å": 0.67, "structure_Å": "C 5.70 7.96 3.52; C 5.85 6.91 4.40; C 4.82 5.94 4.13; C 4.05 6.38 3.08; C 4.58 7.67 2.61; C -0.19 2.43 1.76; C 0.50 3.79 2.03; C 1.45 3.49 3.12; C 1.66 2.15 3.22; C 0.91 1.43 2.18; C -0.28 8.53 1.74; C 0.35 9.92 1.93; C 1.24 9.73 3.10; C 1.52 8.42 3.26; C 0.87 7.61 2.20; C 9.61 11.48 3.29; C 9.02 12.74 3.05; C 7.76 12.54 2.43; C 7.53 11.09 2.37; C 8.70 10.48 2.91; C 4.96 1.43 3.42; C 5.03 0.22 4.15; C 4.38 -0.77 3.43; C 3.90 -0.23 2.17; C 4.29 1.21 2.20; C 8.22 6.28 1.84; C 9.63 5.65 1.98; C 9.40 4.50 2.90; C 8.08 4.17 2.92; C 7.30 5.06 2.04"}}, {"copies": 7, "per_nm²": 4.8, "mean_of_all_copies_eV": {"rev-vdW-DF2": 5.62, "r²SCAN+rVV10": 6.36, "optB88-vdW": 5.47, "RPBE": 7.17}, "in_rev-vdW-DF2": {"copies_by_their_bonds": {"C to 1 Al": 5, "C to 1 Al (×3)": 2}, "bonds_to_the_slab_Å": {"C–Al": "2.00 to 2.35"}, "to_the_nearest_other_copy_Å": "3.05 to 3.23", "mean_bader_charge_e": -0.87, "work_function_eV": 4.4, "largest_move_of_a_slab_atom_Å": 1.19, "structure_Å": "C 4.25 3.08 2.74; C 4.17 2.48 3.97; C 5.22 1.50 4.08; C 5.96 1.51 2.93; C 5.35 2.46 1.99; C 8.93 5.98 4.17; C 8.63 4.64 4.61; C 7.70 4.10 3.77; C 7.36 5.07 2.72; C 8.16 6.26 3.07; C 0.69 6.12 4.45; C 2.06 5.65 4.43; C 2.70 6.21 3.36; C 1.77 7.09 2.63; C 0.51 6.97 3.39; C 12.78 2.72 2.26; C 11.55 2.01 2.36; C 10.51 2.96 2.42; C 11.06 4.27 2.25; C 12.50 4.09 2.18; C 1.50 12.32 4.22; C 0.68 11.22 4.66; C 0.80 10.20 3.75; C 1.68 10.62 2.64; C 2.11 11.98 3.05; C 6.22 9.49 1.63; C 5.55 8.19 2.11; C 4.80 8.60 3.30; C 4.62 9.95 3.31; C 5.23 10.55 2.11; C 9.18 11.73 3.23; C 8.32 11.05 4.05; C 8.60 9.64 3.92; C 9.62 9.47 3.03; C 10.05 10.78 2.51"}}, {"copies": 8, "per_nm²": 5.5, "mean_of_all_copies_eV": {"rev-vdW-DF2": 5.93, "r²SCAN+rVV10": 6.67, "optB88-vdW": 5.78, "RPBE": 7.6}, "in_rev-vdW-DF2": {"copies_by_their_bonds": {"C to 1 Al": 4, "C to 1 Al (×2)": 2, "C to 1 Al (×3)": 2}, "bonds_to_the_slab_Å": {"C–Al": "2.00 to 2.25"}, "to_the_nearest_other_copy_Å": "3.03 to 3.15", "mean_bader_charge_e": -0.97, "work_function_eV": 4.15, "largest_move_of_a_slab_atom_Å": 1.16, "structure_Å": "C 5.05 1.53 3.10; C 5.97 0.78 3.82; C 7.24 0.96 3.25; C 7.15 1.84 2.15; C 5.72 2.24 2.03; C 8.18 6.36 4.39; C 7.81 5.07 4.92; C 7.23 4.33 3.93; C 7.17 5.13 2.68; C 7.80 6.42 3.08; C -1.01 7.67 2.91; C -0.26 6.93 3.81; C 1.09 6.98 3.43; C 1.22 7.73 2.24; C -0.14 8.20 1.89; C 12.16 3.39 1.59; C 11.32 2.19 2.05; C 10.35 2.75 2.99; C 10.33 4.11 2.92; C 11.26 4.57 1.90; C 2.00 12.36 4.38; C 1.58 11.07 4.88; C 1.03 10.36 3.86; C 1.07 11.16 2.62; C 1.71 12.43 3.05; C 6.10 9.58 1.59; C 5.33 8.35 2.07; C 4.35 8.88 3.04; C 4.25 10.23 2.92; C 5.12 10.71 1.86; C 10.23 11.63 3.96; C 9.47 11.51 5.10; C 8.54 10.43 4.92; C 8.73 9.88 3.68; C 9.81 10.61 2.97; C 4.03 5.63 3.41; C 4.24 5.13 4.66; C 3.52 3.89 4.78; C 2.91 3.62 3.58; C 3.22 4.69 2.62"}}], "denser_layers": "The search stopped once further copies bound over 3.5 eV more weakly than a lone one on PET-MAD. The last rows may lie past any real saturation.", "whether_the_methods_agree_on_further_copies": {"margin_eV": 0.05, "on_each_member's_sign": {"agree": 6, "disagree": 0}, "on_each_pair's_order": {"agree": 8, "disagree": 6, "too_close_to_tell": 1}}, "doubts": ["Some of these results are doubtful; see the notes after them."], "notes_on_the_results": {"doubts": ["With 7, 8 in the cell, atoms of the slab move by up to 1.2 Å, which the listed structures don't show. So those energies include a lifting of atoms or a rebuilding of the face, which wasn't searched for itself. They can lie several eV a cell above the lowest, so no further copy's energy is listed between such a row and the next."]}, "run_times": ["a search for a fragment's layers with the learned potential PET-MAD (168 atoms): 4,615 s on 16 vCPUs (AMD EPYC).", "anneals by molecular dynamics, and relaxations with a learned potential, and not DFT, 8 runs (98 to 168 atoms): 49 to 130 s each on one shared H100.", "relaxations with a learned potential, and not DFT, 8 runs (98 to 168 atoms): 1 to 4 s each on one shared H100.", "rev-vdW-DF2 relaxation of a slab in our DFT code, 35 runs (88 to 168 atoms): 45 to 1,821 s each on 16 vCPUs (AMD EPYC, Intel Xeon).", "rev-vdW-DF2 single point on a slab in our DFT code, with a search for lower electronic states, 10 runs (88 to 168 atoms): 29 to 1,653 s each on 16 vCPUs (AMD EPYC, Intel Xeon).", "r²SCAN+rVV10 single point on a slab in our DFT code, with a search for lower electronic states, 9 runs (88 to 168 atoms): 112 to 552 s each on 16 vCPUs (AMD EPYC, Intel Xeon).", "optB88-vdW single point on a slab in our DFT code, with a search for lower electronic states, 9 runs (88 to 168 atoms): 32 to 205 s each on 16 vCPUs (AMD EPYC, Intel Xeon).", "RPBE single point on a slab in our DFT code, with a search for lower electronic states, 9 runs (88 to 168 atoms): 30 to 163 s each on 16 vCPUs (AMD EPYC, Intel Xeon)."]}